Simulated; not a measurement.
{"formula": "EuB2H6", "space_group": "C2/m", "property": "refractive index and optical absorption", "method": {"name": "r²SCAN by independent particles, moved to HSE06's gap, without excitons, local fields, phonons or spin–orbit coupling", "program": "dft", "known_error": "We have no test on magnets, and in our tests on 54 other crystals with direct gaps over 1.2 eV, it missed the refractive index measured below the gap by 3% on average."}, "notes": ["The onsets share the error of HSE06's gap. In our tests on three rock-salt chalcogenides of divalent europium, HSE06's gap was 1 to 1.5 eV narrower than the measured one, and we have no test on its other compounds.", "The remaining notes are on the crystal's structure and ground state.", "r²SCAN can make the volume of a compound of divalent Eu 5% too small.", "r²SCAN puts europium's filled 4f states too high, so the real gap may be much wider than r²SCAN's.", "r²SCAN can choose the wrong magnetic order, or give one to a crystal that really has none."], "caution": "Some of these results are doubtful; see the notes after them.", "values": {"refractive_index_at_long_wavelengths": 1.95, "electronic_permittivity": 3.81, "refractive_index_at_589_nm": 2.02, "refractive_index_at_589_nm_by_polarisation": {"at 49° from c": 1.95, "at 14° from a": 2.05, "along b": 2.05}, "birefringence_at_long_wavelengths": 0.073, "birefringence_at_589_nm": 0.099, "abbe_number": 16, "onset_of_direct_absorption_at_1_per_μm_eV": 2.94, "onset_above_band_gap_eV": 0.15, "onset_of_direct_absorption_at_10_per_μm_eV": 3.58, "direct_absorption_at_589_nm_per_μm": 0, "efficiency_of_an_ideal_solar_cell_0.5_μm_thick_by_direct_absorption_percent": 5.0}, "structure": {"cell": {"a": 6.234, "b": 5.87, "c": 5.148, "beta": 125.49}, "sites": [["Eu", "2a", 0, 0, 0], ["B", "4i", 0.355, 0, 0.8063], ["H", "4i", 0.3907, 0, 0.5963], ["H", "8j", 0.2086, 0.1637, 0.7472]], "relaxed_in": "r²SCAN", "starting_structure": "a calculated one from the Alexandria database"}, "ground_state": {"method": "r²SCAN", "program": "dft", "energy_above_hull_meV_per_atom": 14, "magnetic_order": "ferromagnetic"}, "notes_on_the_results": {"notes": ["Every transition is moved up by 2.06 eV, which makes the least direct gap 2.89 eV, as in HSE06. The band gap in HSE06 is 2.79 eV, and without phonons nothing is absorbed between the two.", "The transition across r²SCAN's least direct gap, at Γ, is weak: its Kane energy 2|p|²/m is 0.17 eV, as a mean over polarisations. No transition at that point up to 3.0 eV higher has a mean Kane energy of 1 eV.", "Some polarisation reaches 1 per μm at 2.89 eV, and at 3.13 eV all of them do, a spread of 0.24 eV. The first polarisation lies at 25° from a and the last at 57° from c, 86° apart.", "Up to 10 eV, the mean ε₂, smoothed by 0.1 eV, has peaks of 1.6 at 3.8 eV, 1.5 at 4.6 eV and 6.7 at 8.8 eV.", "Sunlight (AM1.5G) offers 3.2 mA/cm² above the band gap of 2.79 eV, of which a film 500 nm thick on a mirror, with no reflection at its front, absorbs 2.2 by direct transitions. With only the radiative loss of a perfect absorber with that gap, a film's efficiency would be 5.0%. That is as uncertain as the absorption near the edge.", "The shift exceeds the gap that it corrects, so the strength of the absorption near the edge is uncertain. Where that absorption is strong, the index is uncertain too, even at long wavelengths. In a magnet one shift for all transitions is crude, and those within an ion's own shell, which colour many such crystals, are missing. r²SCAN misplaces the f levels of Eu, so the transitions from or to them are unreliable."]}, "run_times": {"this_property": ["HSE06 single point with band energies (9 atoms, 100 k-points, bands at 4 k-points, spin-polarised): 11 s on 16 vCPUs (Intel Xeon).", "r²SCAN single point with independent-particle optics (9 atoms, 576 k-points, 51 bands, k·p interpolation between the k-points, spin-polarised): 27 s on 16 vCPUs (Intel Xeon).", "r²SCAN single point with independent-particle optics (9 atoms, 576 k-points, 1 k-point for the optics, 24 empty bands, spin-polarised): 18 s on 16 vCPUs (Intel Xeon).", "Together these used 15 vCPU-minutes."]}}